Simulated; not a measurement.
{"formula": "Ba3Y4O9", "space_group": "R32", "property": "surface energy and band edges", "of": {"face": "(1 0 -1 1)", "termination": "O, with O at 0.11 Å and Ba at 0.21 Å beneath it as cut"}, "method": {"name": "r²SCAN on a slab, with HSE06 for the band edges that are marked so", "program": "dft", "known_error": "In our tests on ten faces, ionisation energies were on average 0.4 eV off in HSE06 and 0.8 in r²SCAN, and up to 1.1 and 1.7 too low (MgO), and seven faces' affinities 0.3 and 0.4 eV off on average, and up to 0.9 and 1.2; the surface energy is untested."}, "notes": ["The band edges are the crystal's own, and leave out the face's states in the gap.", "The slab is bare and stoichiometric. A learned potential (PET-OMat) chose its cut and starting positions, from which r²SCAN relaxed it, with its middle held. A reconstruction may have been missed.", "The remaining notes are on the crystal's structure and ground state.", "The gap in r²SCAN is typically 20 to 30% too narrow, by our tests."], "caution": "Some of these results are doubtful; see the notes after them.", "structure": {"cell": {"a": 6.096, "c": 25.438}, "sites": [["Ba", "3a", 0, 0, 0], ["Ba", "6c", 0, 0, 0.4169], ["Y", "6c", 0, 0, 0.1565], ["Y", "6c", 0, 0, 0.2819], ["O", "9d", 0.4357, 0, 0], ["O", "18f", 0.0138, 0.5694, 0.4437]], "relaxed_in": "r²SCAN", "starting_structure": "a calculated one from the Materials Project", "slab": {"atoms": 48, "thickness_A": 15.5, "surface_cell": {"a": 6.1, "b": 9.18, "gamma": 109.4}}}, "values": {"surface_energy_J_per_m2": 1.29, "ionisation_energy_eV": 4.75, "electron_affinity_eV": 0.87, "ionisation_energy_hse06_eV": 5.43, "electron_affinity_hse06_eV": 0.64, "gap_at_face_eV": 3.19, "filled_surface_states_above_valence_top_eV": 0.18, "empty_surface_states_below_conduction_bottom_eV": 0.51, "tensile_surface_stress_averaged_over_directions_N_per_m": 0.6, "outer_atoms_move_out_from_slab_middle_A": {"O": -0.39}}, "ground_state": {"method": "r²SCAN", "program": "dft", "energy_above_hull_meV_per_atom": 24, "magnetic_order": "none"}, "notes_on_the_results": {"notes": ["The lowest of the face's empty states lies only 1.38 eV under the vacuum level, and so may reach well outside the face.", "The cut breaks 11.4 Y–O (2.23 to 2.42 Å) and 7.6 Ba–O (2.75 to 2.79 Å) bonds per nm², besides 3.8 Ba–O (3.44 Å) contacts, for the two new faces together.", "The remaining notes are on the crystal's structure and ground state.", "The crystal's relaxation began in space group R3 with 16 atoms in the primitive cell, and ended within 0.03 Å of the higher symmetry of space group R32."]}, "run_times": {"this_property": ["The learned potential PET-OMat, first guess at the structure, which DFT may not use (16 atoms): 9 s on 4 vCPUs (Intel Xeon).", "The learned potential PET-OMat, screening and relaxations of candidate slabs, 3 runs (at most 128 atoms): from 50 s (1 face) to 10 min (14 faces) on 16 vCPUs, summing to 13 min.", "r²SCAN single point, 8 runs: from 13 s (32 atoms, 40 k-points) to 18 min (160 atoms, 8 k-points, cell with vacuum) on 16 vCPUs, summing to 27 min.", "r²SCAN single point, 6 runs: from 15 s (16 atoms, 60 k-points) to 39 s (32 atoms, 16 k-points, cell with vacuum) on 4 vCPUs (AMD EPYC), summing to 2.5 min.", "r²SCAN relaxation in a fixed cell, 7 runs (cell with vacuum): from 47 s (32 atoms, 9 k-points, 7 steps) to 49 min (160 atoms, 3 k-points, 14 steps) on 16 vCPUs (AMD EPYC), summing to 67 min.", "r²SCAN single point with band energies, 3 runs (cell with vacuum): from 30 s (48 atoms, 16 k-points, bands at 8 k-points) to 36 min (160 atoms, 8 k-points, bands at 11 k-points) on 16 vCPUs (AMD EPYC), summing to 38 min.", "r²SCAN single point with band energies, 2 runs (16 atoms, bands at 1 k-point): 5 s (25 k-points) and 6 s (32 k-points) on 4 vCPUs (AMD EPYC).", "HSE06 single point with band energies (16 atoms, 25 k-points, bands at 4 k-points): 1.7 min on 16 vCPUs (AMD EPYC).", "HSE06 single point, 2 runs (32 atoms, 4 k-points, cell with vacuum): 72 s to 4.3 min each on 16 vCPUs (AMD EPYC).", "Together these used 41 vCPU-hours.", "These runs were for 4 cuts of its faces together."]}}